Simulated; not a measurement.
{"formula": "TbCo12B6", "space_group": "R-3m", "property": "magnetic moments under pressure", "method": {"name": "r²SCAN, from cells of slightly less and more volume with the shape and atoms relaxed, at 0 K", "program": "our DFT code", "known_error": "In our tests of r²SCAN on three strongly magnetic metals, the net moment's fall with pressure was within 12% of the measured one in two of them, but three times too small in YFe₂, and in 29 crystals whose d ln m/d ln V was 1 or more, another meta-GGA found no magnetic order in half, and typically differed by a factor of two in the rest; none of those tests used our PAW files with 4f in the core."}, "notes": ["The remaining notes are on the crystal's structure and ground state.", "Tb is calculated as trivalent, with its 4f electrons held in the core, so their moment and levels are left out. Its PAW file is pslibrary's, regenerated with an added f projector that was set by agreement with VASP.", "r²SCAN puts the magnetic metals Cr, Fe and Co too low in energy beside many of their compounds, so one that has been made can seem unstable, most of all where that element is among its competing phases.", "r²SCAN can give a metal moments that are too large, or that the real one lacks, and can choose the wrong order."], "structure": {"cell": {"a": 9.343, "c": 7.357}, "sites": [["Tb", "3a", 0, 0, 0], ["Co", "18g", 0.3674, 0, 0.5], ["Co", "18h", 0.0907, 0.9093, 0.3671], ["B", "18h", 0.1492, 0.8508, 0.6199]], "relaxed_in": "r²SCAN", "starting_structure": "a calculated one from the Materials Project"}, "values": {"log_moment_slope_with_log_volume": 1.68, "hydrostatic_bulk_modulus_GPa": 220}, "ground_state": {"method": "r²SCAN", "program": "our DFT code", "energy_above_hull_meV_per_atom": 20, "magnetic_order_without_4f_moments": "ferromagnetic"}, "notes_on_the_results": {"notes": ["With 2% less and more volume (steps of 0.02 in ln V), and the shape and atoms relaxed, in the same magnetic order, the pressure changes by +4.62 and −4.20 GPa, which is a bulk modulus of 220 GPa. Each 1% of volume changes a by 0.33% and c by 0.33%.", "The integral of the spin density's size, which is 0.66 μB per atom, changes by −3.30% when squeezed and by +3.40% when stretched, so d ln m/d ln V is 1.68. The net moment changes by −0.315 and +0.332 μB per formula unit."]}, "run_times": {"this_property": ["Our DFT code, r²SCAN relaxation in a fixed cell, 5 runs (19 atoms, 540 k-points, spin-polarised): from 44 s (3 steps) to 63 s (4 steps) on 16 vCPUs (AMD EPYC), summing to 4.2 min."]}}